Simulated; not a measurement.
{"formula": "Cu2HgSnS4", "space_group": "I-42m", "property": "shifts of the vibrations at Γ with pressure", "method": {"name": "harmonic modes at Γ, from force constants by perturbation theory in r²SCAN, in cells with 2% less and more volume, with the shape and atoms relaxed", "program": "The DFT code, with our own scripts for the modes and their slopes", "known_error": "In our only test on a metal, Sb, the slope was nearly twice the measured one, while in 14 insulators without moments, half of 62 measured slopes, all under 10 cm⁻¹ per GPa, were met within 0.4."}, "notes": ["A Grüneisen parameter is −d ln ν/d ln V, and a slope is that times the frequency over the bulk modulus, both at zero pressure and 0 K.", "Under 50 cm⁻¹ neither a Grüneisen parameter nor a slope counts as a value, since a small error in the forces can change them much.", "In our tests, two codes' Grüneisen parameters differed by up to 0.15 for lines above 170 cm⁻¹, and mostly by up to 0.4 for those from 90 to 150, and none under 90 was compared. For a line near 90 cm⁻¹ that pressure softens fast, they were −5.9 and −4.4.", "The k-points can move a metal's low modes far: in our tests a denser mesh raised one by half in one metal, and made a large imaginary one real in another.", "The values leave out spin–orbit coupling.", "The remaining notes are on the crystal's structure and ground state.", "r²SCAN puts Cu's and Ag's filled d levels too high, so such a compound's gap is typically 0.6 to 1.1 eV too narrow, and can close."], "caution": "Some of these results are doubtful; see the notes after them.", "values": {"highest_mode_slope_cm-1_per_GPa": 6.8, "highest_mode_gruneisen_parameter": 1.41, "least_gruneisen_parameter_of_modes_from_50_cm-1": 0.1, "modes": [{"frequency_cm-1": 45, "symmetry": "E", "allowed_in": "Raman and infrared", "gruneisen_parameter": null, "slope_cm-1_per_GPa": null, "kinetic_energy_and_motion": "Hg 49%, Cu 36%"}, {"frequency_cm-1": 53, "symmetry": "B2", "allowed_in": "Raman and infrared", "gruneisen_parameter": 0.7, "slope_cm-1_per_GPa": 0.5, "kinetic_energy_and_motion": "Hg 56%, Sn 32%"}, {"frequency_cm-1": 75, "symmetry": "B1", "allowed_in": "Raman", "gruneisen_parameter": 0.4, "slope_cm-1_per_GPa": 0.4, "kinetic_energy_and_motion": "Cu 92%"}, {"frequency_cm-1": 89, "symmetry": "E", "allowed_in": "Raman and infrared", "gruneisen_parameter": 0.1, "slope_cm-1_per_GPa": 0.1, "kinetic_energy_and_motion": "Sn 44%, Cu 40%"}, {"frequency_cm-1": 131, "symmetry": "E", "allowed_in": "Raman and infrared", "gruneisen_parameter": 2.3, "slope_cm-1_per_GPa": 4.2, "kinetic_energy_and_motion": "Cu 74%"}, {"frequency_cm-1": 136, "symmetry": "B2", "allowed_in": "Raman and infrared", "gruneisen_parameter": 2.1, "slope_cm-1_per_GPa": 4.0, "kinetic_energy_and_motion": "Cu 73%, Sn 18%"}, {"frequency_cm-1": 214, "symmetry": "E", "allowed_in": "Raman and infrared", "gruneisen_parameter": 2.62, "slope_cm-1_per_GPa": 7.8, "kinetic_energy_and_motion": "S 73%, Cu 19%; stretches Cu–S"}, {"frequency_cm-1": 240, "symmetry": "B2", "allowed_in": "Raman and infrared", "gruneisen_parameter": 1.5, "slope_cm-1_per_GPa": 5.1, "kinetic_energy_and_motion": "S 80%"}, {"frequency_cm-1": 254, "symmetry": "E", "allowed_in": "Raman and infrared", "gruneisen_parameter": 2.16, "slope_cm-1_per_GPa": 7.7, "kinetic_energy_and_motion": "S 89%; stretches Cu–S"}, {"frequency_cm-1": 270, "symmetry": "A2", "allowed_in": "neither Raman nor infrared", "gruneisen_parameter": 1.97, "slope_cm-1_per_GPa": 7.4, "kinetic_energy_and_motion": "S 100%; stretches Cu–S"}, {"frequency_cm-1": 273, "symmetry": "B1", "allowed_in": "Raman", "gruneisen_parameter": 2.08, "slope_cm-1_per_GPa": 7.9, "kinetic_energy_and_motion": "S 92%; stretches Cu–S"}, {"frequency_cm-1": 273, "symmetry": "A1", "allowed_in": "Raman", "gruneisen_parameter": 1.45, "slope_cm-1_per_GPa": 5.5, "kinetic_energy_and_motion": "S 100%"}, {"frequency_cm-1": 309, "symmetry": "A1", "allowed_in": "Raman", "gruneisen_parameter": 1.46, "slope_cm-1_per_GPa": 6.3, "kinetic_energy_and_motion": "S 100%; stretches Sn–S"}, {"frequency_cm-1": 321, "symmetry": "E", "allowed_in": "Raman and infrared", "gruneisen_parameter": 1.49, "slope_cm-1_per_GPa": 6.7, "kinetic_energy_and_motion": "S 84%, Sn 16%; stretches Sn–S"}, {"frequency_cm-1": 343, "symmetry": "B2", "allowed_in": "Raman and infrared", "gruneisen_parameter": 1.41, "slope_cm-1_per_GPa": 6.8, "kinetic_energy_and_motion": "S 83%, Sn 17%; stretches Sn–S"}], "bulk_modulus_GPa": 71, "percent_change_of_axes_for_1_percent_of_volume": {"a": 0.33, "c": 0.34}}, "structure": {"cell": {"a": 5.587, "c": 10.934}, "sites": [["Cu", "4d", 0, 0.5, 0.25], ["Hg", "2a", 0, 0, 0], ["Sn", "2b", 0, 0, 0.5], ["S", "8i", 0.2399, 0.2399, 0.3588]], "relaxed_in": "r²SCAN", "starting_structure": "a calculated one from the Materials Project"}, "ground_state": {"method": "r²SCAN", "program": "dft", "energy_above_hull_meV_per_atom": 6, "magnetic_order": "none"}, "notes_on_the_results": {"notes": ["If it's really a metal, free electrons largely hide the infrared lines.", "A separate calculation of its harmonic spectrum, by frozen waves, found no imaginary mode at its own wavevectors."]}, "run_times": {"this_property": ["r²SCAN relaxation in a fixed cell, 5 runs (8 atoms, 600 k-points): from 9 s (1 step) to 12 s (3 steps) on 16 vCPUs (AMD EPYC), summing to 55 s.", "r²SCAN DFPT Γ-point phonons with their ground state, 3 runs (8 atoms, 600 k-points): 11 to 16 min each on 16 vCPUs (AMD EPYC), summing to 39 min.", "Together these used 11 vCPU-hours."]}}